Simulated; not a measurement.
{"formula": "La2Si3", "space_group": "Cmcm", "property": "plasma frequency and Fermi velocity", "method": {"name": "r²SCAN", "program": "The DFT code and BoltzTraP2 26.3.1", "known_error": "In our tests on 28 metals, its plasma frequencies missed the measured ones by 13% in the median and were mostly too high, most of all in the magnets Fe and FeSn, at 1.7 and 2.6 times the measured."}, "notes": ["BoltzTraP2 interpolated the bands from 1116 irreducible k-points. The sums over the Fermi surface are at 300 K, without spin–orbit coupling. The plasma frequency is Drude's, unscreened. All electrons are taken to have one mean free path λ, which isn't calculated. Correlations that make electrons heavier are left out.", "These are the figures of the magnetic order that is given, and can change much with that order."], "caution": "The crystal's structure or ground state is in some doubt; see the notes after the results.", "values": {"plasma_frequency_eV": 3.07, "rms_fermi_velocity_1e5_m_per_s": 3.86, "resistivity_times_mean_free_path_1e-16_ohm_m2": 23.0, "lowest_plasma_frequency_eV": 2.17, "highest_plasma_frequency_eV": 3.98, "resistivity_times_mean_free_path_along_best_axis_1e-16_ohm_m2": 15.0, "resistivity_times_mean_free_path_along_worst_axis_1e-16_ohm_m2": 44.0, "spin_polarisation_of_current_percent": 1}, "structure": {"cell": {"a": 4.542, "b": 25.269, "c": 4.053}, "sites": [["La", "4c", 0, 0.0682, 0.25], ["La", "4c", 0, 0.7985, 0.25], ["Si", "4c", 0, 0.3829, 0.25], ["Si", "4c", 0, 0.4764, 0.25], ["Si", "4c", 0, 0.6709, 0.25]], "relaxed_in": "r²SCAN", "starting_structure": "a calculated one from the Alexandria database"}, "ground_state": {"method": "r²SCAN", "program": "dft", "energy_above_hull_meV_per_atom": 20, "magnetic_order": "ferromagnetic", "kind_of_order_is_decided_in_this_method": false}, "notes_on_the_results": {"notes": ["The plasma frequency is 3.98 eV along c, 2.77 along a and 2.17 along b, with a root mean square of 3.07.", "The resistivity times λ is 15.0 × 10⁻¹⁶ Ω m² along c, 24.6 along a and 44.0 along b, with a harmonic mean of 23.0.", "The mean plasma frequency is 2.18 eV for the majority spin and 2.15 eV for the minority spin, which add in squares. In these sums the two spins have 0.20 and 0.36 states per eV and atom, with root-mean-square velocities of 4.62 and 3.38 × 10⁵ m/s. With one relaxation time, the current's spin polarisation is 1%, in favour of the majority spin.", "The remaining notes are on the crystal's structure and ground state.", "Learned potentials relaxed some other structures of this formula and put them higher, and DFT didn't calculate them, so one may still be lower.", "The magnetic order is undecided, since the lowest states are too close to rank with confidence. DFT often gives a metal weak moments that the real one lacks, so this one's may not be real."]}, "run_times": {"this_property": ["r²SCAN single point with band energies, 7 runs (10 atoms, 384 k-points, spin-polarised): from 23 s (bands at 77 k-points) to 69 s (bands at 1,116 k-points) on 16 vCPUs (AMD EPYC), summing to 4.5 min.", "BoltzTraP2, band interpolation and Boltzmann transport, 4 runs (10 atoms, 12 bands): from 5 s (77 irreducible k-points) to 15 s (1,116 irreducible k-points) on 4 vCPUs (AMD EPYC), summing to 34 s.", "Together these used 73 vCPU-minutes."]}}